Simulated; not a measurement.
{"material": "amorphous Si₀.₈Ga₀.₂O₁.₉ on GaP", "family": "amorphous insulators on silicon, germanium and other cubic channels", "design": {"channel": "GaP", "host": "Si", "guest": "Ga", "share": 0.2, "nitrogen": 0}, "what": "one cell of amorphous Si₀.₈Ga₀.₂O₁.₉", "formula": "Ga8O76Si32", "method": "Quenched from the melt with the learned potential PET-MAD, which also gave the vibrations, and relaxed with its cell in r²SCAN (our DFT code). The gap with vibrations is from one snapshot, so its difference from the gap at rest is noisy. A gap is at Γ. It passes over one filled level for every 20 anions, and up to as many empty ones that are spread over fewer than ten atoms. The optical permittivity is from r²SCAN in VASP.", "check_against_measurements": {"summary": "This method failed its check, against internal photoemission from one group on 12 channels and photoemission from seven groups on silicon. Between channels, a change in the insulator's conduction edge over the channel's valence edge was 0.68 eV off (root mean square), where 0.5 was allowed and predicting no change gives 0.70. A change of insulator was 0.69 eV off for electrons, against 0.64, and 0.87 for holes, against 0.92. Without silica, both were about twice as far off as predicting no change. Against internal photoemission, the conduction edges of insulators other than silica lay 0.5 eV too low on silicon, on average, and 0.5 eV too high on germanium. Barriers for holes were 0.7 eV too high on average, and Al₂O₃'s and HfO₂'s on silicon 0.9 to 2.3 eV too high. Nine of the alloy channels weren't compared, SiGe among them. The channel's gap, which the barrier for electrons subtracts, is unchecked, as are the density, the permittivity and the bonds.", "properties": {}}, "caveats": ["By our own rule, a cell is partly crystallised if its cations' strongest Bragg peak is over half a perfect crystal's. Glassy ones have 0.15 to 0.4 of it, and some lie between.", "The hybrid's gaps of these glasses can miss those of real films by about 2 eV either way. Silica's is 9.9 eV against a measured 8.9 (Afanas'ev and Stesmans, 2000)."], "quench_ps": 13.8, "partly_crystallised": false, "density_g_cm3": 2.563, "optical_permittivity_zz": 2.246, "gap_ev": {"r2scan": 5.195, "hse06": 6.424, "dielectric_dependent_pbe0": 9.303, "dielectric_dependent_pbe0_with_vibrations": 9.135}, "cations": {"Ga": {"anions_around": 3.875, "median_bond_angstrom": 1.826}, "Si": {"anions_around": 4.0, "median_bond_angstrom": 1.619}}, "largest_force_left_ev_angstrom": 0.038, "structure_from_learned_potential": {"lattice_angstrom": [[11.996, 0.0, 0.0], [0.0, 11.996, 0.0], [0.0, 0.0, 11.996]], "sites_fractional": [["O", 0.8029, 0.3033, 0.9939], ["O", 0.3768, 0.1297, 0.6555], ["O", 0.7407, 0.1045, 0.1551], ["O", 0.9627, 0.7497, 0.296], ["O", 0.5593, 0.1269, 0.2538], ["O", 0.6206, 0.9581, 0.4061], ["O", 0.095, 0.8284, 0.4591], ["Si", 0.9678, 0.4207, 0.4381], ["O", 0.3952, 0.57, 0.3183], ["O", 0.5161, 0.7595, 0.3862], ["O", 0.4662, 0.5838, 0.9422], ["O", 0.5599, 0.7129, 0.7757], ["O", 0.3877, 0.3823, 0.0044], ["O", 0.6876, 0.013, 0.976], ["Si", 0.1612, 0.4755, 0.8721], ["O", 0.2282, 0.3589, 0.8677], ["Si", 0.5343, 0.6975, 0.908], ["Si", 0.5497, 0.8248, 0.6966], ["O", 0.0349, 0.3348, 0.3581], ["O", 0.0615, 0.0692, 0.836], ["O", 0.2231, 0.972, 0.2706], ["Si", 0.2847, 0.3604, 0.5215], ["Si", 0.3057, 0.9538, 0.372], ["Si", 0.8859, 0.83, 0.0206], ["Si", 0.6164, 0.8259, 0.4404], ["O", 0.5053, 0.4994, 0.1466], ["Si", 0.702, 0.9762, 0.1057], ["O", 0.9262, 0.2209, 0.1992], ["O", 0.6244, 0.9266, 0.7476], ["Ga", 0.0543, 0.9877, 0.9584], ["Si", 0.0765, 0.3728, 0.6724], ["Si", 0.5107, 0.4898, 0.2817], ["O", 0.0001, 0.5468, 0.4019], ["O", 0.2512, 0.9558, 0.9126], ["O", 0.0177, 0.8564, 0.0197], ["O", 0.1326, 0.1707, 0.2516], ["Ga", 0.8587, 0.1874, 0.0722], ["O", 0.231, 0.5781, 0.8136], ["O", 0.8118, 0.8976, 0.1146], ["O", 0.4238, 0.263, 0.821], ["Si", 0.8639, 0.0592, 0.5419], ["O", 0.0647, 0.2452, 0.7025], ["Ga", 0.5226, 0.2961, 0.4696], ["O", 0.2076, 0.423, 0.6265], ["O", 0.8374, 0.3942, 0.433], ["Ga", 0.4055, 0.735, 0.2979], ["O", 0.2294, 0.6847, 0.5702], ["O", 0.0112, 0.9794, 0.2446], ["O", 0.7224, 0.753, 0.3926], ["Si", 0.4586, 0.145, 0.7618], ["Si", 0.0424, 0.2709, 0.2395], ["Si", 0.6683, 0.1992, 0.2288], ["Ga", 0.9834, 0.884, 0.3633], ["O", 0.8247, 0.5825, 0.2927], ["O", 0.1526, 0.0434, 0.075], ["O", 0.1987, 0.6444, 0.3594], ["O", 0.7292, 0.2244, 0.3426], ["Si", 0.7378, 0.6424, 0.065], ["O", 0.2824, 0.0247, 0.4799], ["O", 0.2878, 0.1812, 0.9772], ["Si", 0.0587, 0.1077, 0.7098], ["Si", 0.7685, 0.2805, 0.4586], ["O", 0.6628, 0.3121, 0.1557], ["O", 0.4978, 0.145, 0.4575], ["O", 0.4972, 0.3694, 0.3336], ["O", 0.1713, 0.0665, 0.6505], ["Si", 0.7096, 0.6499, 0.3043], ["Ga", 0.3831, 0.9126, 0.8424], ["O", 0.4434, 0.0506, 0.8544], ["O", 0.4177, 0.8567, 0.7063], ["O", 0.6834, 0.6921, 0.1783], ["O", 0.8574, 0.6992, 0.0353], ["O", 0.5999, 0.8068, 0.5736], ["Si", 0.489, 0.4704, 0.015], ["O", 0.2362, 0.2353, 0.5204], ["Ga", 0.4582, 0.8807, 0.0963], ["O", 0.0032, 0.4092, 0.5685], ["Si", 0.1944, 0.7436, 0.4528], ["O", 0.1243, 0.5113, 0.9958], ["O", 0.2485, 0.4323, 0.4123], ["Si", 0.6779, 0.0446, 0.7075], ["O", 0.7795, 0.0753, 0.7927], ["O", 0.8448, 0.882, 0.8986], ["O", 0.8938, 0.9714, 0.4475], ["O", 0.7563, 0.5081, 0.0733], ["O", 0.226, 0.5028, 0.1975], ["Si", 0.9545, 0.6184, 0.2934], ["O", 0.3803, 0.0095, 0.0848], ["O", 0.6006, 0.4081, 0.9699], ["Si", 0.2816, 0.0496, 0.0078], ["O", 0.3028, 0.8174, 0.4025], ["Si", 0.1232, 0.0409, 0.2146], ["O", 0.5935, 0.9191, 0.1527], ["O", 0.8574, 0.1915, 0.5088], ["O", 0.585, 0.1425, 0.7135], ["O", 0.06, 0.4532, 0.7802], ["O", 0.9021, 0.0724, 0.9812], ["Si", 0.8027, 0.0103, 0.9053], ["Si", 0.531, 0.054, 0.366], ["Si", 0.1092, 0.4865, 0.1285], ["Si", 0.2708, 0.1152, 0.577], ["O", 0.6138, 0.558, 0.3331], ["Ga", 0.2261, 0.5787, 0.6677], ["O", 0.9557, 0.0573, 0.6419], ["O", 0.4124, 0.368, 0.5512], ["O", 0.4277, 0.9755, 0.3261], ["O", 0.0821, 0.356, 0.1416], ["O", 0.0166, 0.5659, 0.1833], ["O", 0.7392, 0.0314, 0.5895], ["Si", 0.3351, 0.2926, 0.9183], ["Si", 0.2617, 0.5314, 0.3227], ["O", 0.3836, 0.7664, 0.1585], ["O", 0.6601, 0.3125, 0.5286], ["Si", 0.7093, 0.383, 0.047], ["O", 0.4658, 0.8139, 0.9451], ["O", 0.653, 0.6849, 0.9692]]}, "structure_after_r2scan": {"lattice_angstrom": [[12.487, 0.199, 0.142], [0.199, 11.49, 0.047], [0.142, 0.047, 12.074]], "sites_fractional": [["O", 0.791, 0.2838, 0.9893], ["O", 0.3717, 0.1151, 0.6649], ["O", 0.7481, 0.096, 0.1703], ["O", 0.9336, 0.7652, 0.3064], ["O", 0.5719, 0.1275, 0.2707], ["O", 0.6107, 0.9481, 0.4159], ["O", 0.0982, 0.8359, 0.4454], ["Si", 0.9577, 0.4291, 0.4444], ["O", 0.3927, 0.5635, 0.3137], ["O", 0.5009, 0.7491, 0.4192], ["O", 0.4731, 0.5776, 0.9421], ["O", 0.5673, 0.7001, 0.7761], ["O", 0.3858, 0.3767, 0.0017], ["O", 0.6947, 0.025, 0.9835], ["Si", 0.1614, 0.4899, 0.871], ["O", 0.2296, 0.3687, 0.8669], ["Si", 0.5416, 0.6906, 0.9074], ["Si", 0.5623, 0.8169, 0.6983], ["O", 0.0172, 0.3379, 0.3588], ["O", 0.0668, 0.0651, 0.8388], ["O", 0.2297, 0.9914, 0.2724], ["Si", 0.2837, 0.3603, 0.519], ["Si", 0.3092, 0.9585, 0.3687], ["Si", 0.8831, 0.8219, 0.0122], ["Si", 0.6097, 0.8099, 0.4482], ["O", 0.4995, 0.487, 0.1439], ["Si", 0.7045, 0.9738, 0.1086], ["O", 0.9227, 0.2258, 0.1972], ["O", 0.6333, 0.92, 0.7491], ["Ga", 0.0461, 0.9886, 0.9642], ["Si", 0.0783, 0.383, 0.6709], ["Si", 0.5079, 0.4814, 0.2766], ["O", 0.9868, 0.5588, 0.4036], ["O", 0.2652, 0.9471, 0.9052], ["O", 0.0093, 0.8471, 0.0125], ["O", 0.126, 0.1829, 0.2385], ["Ga", 0.856, 0.1807, 0.0795], ["O", 0.2293, 0.5939, 0.8105], ["O", 0.8102, 0.888, 0.1097], ["O", 0.4181, 0.2668, 0.8126], ["Si", 0.8683, 0.0692, 0.5538], ["O", 0.0715, 0.2508, 0.7071], ["Ga", 0.5181, 0.2989, 0.4768], ["O", 0.2029, 0.4312, 0.6183], ["O", 0.8305, 0.4111, 0.4491], ["Ga", 0.4193, 0.7337, 0.3055], ["O", 0.2297, 0.6967, 0.5657], ["O", 0.0231, 0.9798, 0.2376], ["O", 0.7068, 0.7396, 0.383], ["Si", 0.459, 0.1421, 0.7589], ["Si", 0.0303, 0.2816, 0.2363], ["Si", 0.6774, 0.1974, 0.2441], ["Ga", 0.9851, 0.8958, 0.3629], ["O", 0.8259, 0.5765, 0.2779], ["O", 0.1547, 0.0351, 0.0694], ["O", 0.1956, 0.6371, 0.3611], ["O", 0.7397, 0.2299, 0.3516], ["Si", 0.7384, 0.6358, 0.0552], ["O", 0.2893, 0.0138, 0.4867], ["O", 0.2832, 0.1783, 0.968], ["Si", 0.062, 0.1076, 0.7133], ["Si", 0.7626, 0.2937, 0.4684], ["O", 0.6671, 0.3094, 0.1637], ["O", 0.4914, 0.143, 0.4681], ["O", 0.4987, 0.3593, 0.3353], ["O", 0.1698, 0.0589, 0.6515], ["Si", 0.7083, 0.6386, 0.2909], ["Ga", 0.3958, 0.9093, 0.8398], ["O", 0.456, 0.049, 0.8575], ["O", 0.4358, 0.8562, 0.7033], ["O", 0.686, 0.6895, 0.168], ["O", 0.8555, 0.6859, 0.0228], ["O", 0.618, 0.79, 0.58], ["Si", 0.487, 0.4581, 0.0141], ["O", 0.2405, 0.2309, 0.5274], ["Ga", 0.4673, 0.8825, 0.0939], ["O", 0.0036, 0.4159, 0.5696], ["Si", 0.1956, 0.7467, 0.4446], ["O", 0.1242, 0.5276, 0.9948], ["O", 0.2516, 0.4187, 0.4009], ["Si", 0.6792, 0.0443, 0.7081], ["O", 0.7697, 0.0839, 0.795], ["O", 0.8406, 0.8804, 0.8942], ["O", 0.9063, 0.9936, 0.4501], ["O", 0.75, 0.4963, 0.0638], ["O", 0.2233, 0.5031, 0.1917], ["Si", 0.9449, 0.6293, 0.2933], ["O", 0.3733, 0.0054, 0.0839], ["O", 0.5951, 0.3876, 0.9728], ["Si", 0.2805, 0.0417, 0.0019], ["O", 0.3003, 0.815, 0.3869], ["Si", 0.1286, 0.0462, 0.2093], ["O", 0.5952, 0.9228, 0.15], ["O", 0.8482, 0.2079, 0.5301], ["O", 0.5798, 0.1402, 0.7035], ["O", 0.0668, 0.469, 0.7778], ["O", 0.9018, 0.0706, 0.9778], ["Si", 0.8012, 0.0159, 0.9049], ["Si", 0.5278, 0.0512, 0.3751], ["Si", 0.1079, 0.5037, 0.128], ["Si", 0.2722, 0.1055, 0.5851], ["O", 0.6106, 0.5502, 0.3165], ["Ga", 0.225, 0.5888, 0.6657], ["O", 0.9579, 0.065, 0.6512], ["O", 0.4043, 0.3749, 0.5516], ["O", 0.4288, 0.9793, 0.3253], ["O", 0.0645, 0.3743, 0.1414], ["O", 0.0241, 0.5939, 0.1873], ["O", 0.7498, 0.0272, 0.5958], ["Si", 0.3322, 0.2936, 0.9125], ["Si", 0.2634, 0.5262, 0.315], ["O", 0.4127, 0.7592, 0.1645], ["O", 0.65, 0.3241, 0.5282], ["Si", 0.7021, 0.3693, 0.0447], ["O", 0.4758, 0.8126, 0.9451], ["O", 0.6568, 0.6811, 0.9626]]}, "run_times": ["r²SCAN and HSE06 on the channel's crystal in our DFT code (8 atoms): 15 s on 16 vCPUs (AMD EPYC).", "melt, quench and vibrations of the glass with PET-MAD, 6 runs (116 atoms): 928 to 2,333 s each on 4 vCPUs (AMD EPYC, Intel Xeon).", "r²SCAN relaxation of the glass in our DFT code, 6 runs (116 atoms): 116 to 770 s each on 16 vCPUs (AMD EPYC, Intel Xeon).", "levels of the glass in our DFT code, once with HSE06 and twice with dielectric-dependent PBE0, 6 runs (116 atoms): 387 to 1,150 s each on 16 vCPUs (AMD EPYC, Intel Xeon).", "melt and quench of the insulator on the channel with PET-MAD, 10 runs (245 atoms): 624 to 1,297 s each on 16 vCPUs (AMD EPYC, Intel Xeon).", "r²SCAN relaxation of the stack in our DFT code, 10 runs (245 atoms): 139 to 278 s each on 16 vCPUs (AMD EPYC)."]}